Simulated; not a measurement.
{"formula": "LaAg2Sb2", "space_group": "Cmcm", "property": "orbital make-up of the electronic states", "method": {"name": "r²SCAN+rVV10, with Löwdin's projections of the states", "program": "our DFT code", "known_error": "In our tests on 61 crystals, our DFT code and VASP agreed within 0.05 eV on a centre and 1 point on a share nine times in ten, but another choice of orbitals often changes a share by 10 to 60% of itself, and typically moves a centre by 0.1 eV, or by 0.3 for an early metal's d and 0.7 for a metal's p."}, "notes": ["Our DFT code projects the states on free atoms' orbitals, made orthogonal by Löwdin's method, and our own script averages over energy, so counts and shares are approximate.", "A shell's centre is the mean energy of the middle 80% of its filled states, over all its element's atoms, and its marks are the means around their 10% and 90% points. Its count includes its share of the bonds, so a formally empty shell has one too.", "Energies are from the Fermi level, and states are counted down to −12 eV, or −17 for La 5d, Sb 5s and Sb 5p. A shell may have gaps between its marks, so its centre is a mean and needn't be a level. Weight in a distant band can pull a mark far out, and the centre too.", "Densities of states are of both spins, and are converged to about 5%, except beside narrow peaks and in dips. Those at the Fermi level are averaged over about 0.1 eV, so beside a steep edge they take in its tail.", "The rest of the states lies in shells that aren't named, such as most elements' outer s, or in no orbital, as between the atoms. Most metals' empty p shells aren't projected on, so their neighbours' counts and shares take in part of that weight.", "The d shell of La is wide enough to take in part of the neighbours' states, so its weight in the filled states and at the Fermi level can be too high.", "The f shell of La is empty in the free atom, so its count is mixed in from other states, and its weight in the filled states and at the Fermi level depends much on the projection.", "These states are calculated without spin–orbit coupling, which would split Sb 5p."], "values": {"filled_shells": {"La 5d": {"electrons_per_atom": 2.3, "centre_eV": -2.65, "lower_mark_eV": null, "upper_mark_eV": -0.7}, "La 4f": {"electrons_per_atom": 0.2, "centre_eV": -1.61, "lower_mark_eV": -5.2, "upper_mark_eV": -0.3}, "Ag 4d": {"electrons_per_atom": 9.8, "centre_eV": -4.9, "lower_mark_eV": -6.0, "upper_mark_eV": -3.6}, "Sb 5s": {"electrons_per_atom": 1.6, "centre_eV": -9.32, "lower_mark_eV": -10.6, "upper_mark_eV": -5.0}, "Sb 5p": {"electrons_per_atom": 3.5, "centre_eV": -2.66, "lower_mark_eV": -5.5, "upper_mark_eV": -0.9}}, "states_at_the_fermi_level_per_eV_per_atom": 0.31, "mean_states_per_eV_per_atom_in_ranges_from_the_fermi_level": {"−1.5 to 0 eV": 0.44, "−0.3 to 0 eV": 0.29, "0 to 0.3 eV": 0.33, "0 to 1.5 eV": 0.29}, "shares_at_the_fermi_level_percent": {"Sb 5p": 40, "La 5d": 24, "Ag 4d": 5, "La 4f": 5, "Sb 5s": 4, "the rest": 23}, "states_at_the_fermi_level_per_eV_per_atom_of_its_element": {"La 5d": 0.37, "La 4f": 0.073, "Ag 4d": 0.038, "Sb 5s": 0.028, "Sb 5p": 0.31}}, "structure": {"cell": {"a": 4.439, "b": 25.061, "c": 4.412}, "sites": [["La", "4c", 0, 0.1485, 0.25], ["Ag", "4c", 0, 0.5358, 0.25], ["Ag", "4c", 0, 0.9636, 0.25], ["Sb", "4c", 0, 0.3924, 0.25], ["Sb", "4c", 0, 0.7502, 0.25]], "relaxed_in": "r²SCAN+rVV10", "starting_structure": "a calculated one from the Alexandria database"}, "ground_state": {"method": "r²SCAN+rVV10", "program": "our DFT code", "energy_above_hull_meV_per_atom": 39, "magnetic_order": "none"}, "notes_on_the_results": {"notes": ["Part of La 5d lies far down, among the s bands, which pull its lower mark down to −8.2 eV, so that isn't given as a value.", "Within 1.5 eV of the Fermi level the density of states, per eV and atom and averaged over about 0.1 eV, is highest (0.74) at −1.40 eV. Within 1.5 eV of the Fermi level it is lowest (0.21) at +1.05 eV."]}, "run_times": {"this_property": ["Our DFT code, r²SCAN+rVV10 single point with density of states (10 atoms, 8×8×8 k-mesh, 15×15×15 k-mesh for the density of states): 67 s on 16 vCPUs (AMD EPYC)."]}}